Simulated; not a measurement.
{"title": "HF breaking the last Si–Si back bond of (*Si)SiF₃, on Si(110), with one F on each top Si atom (after 2 F₂)", "sort": "cleavage of the last back bond", "process": "chemical etching, by neutral molecules or atoms in a vacuum, with no ions, light or solvent", "equation": "(*Si)SiF₃ + HF(g) → *SiH + SiF₄(g)", "notation": "A star marks an atom that is bound to the rest of the solid, a dot a dangling bond, and (g) one molecule or atom in the gas.", "surface": "Si(110), with one F on each top Si atom. It was made from the H-ended face, with F in place of each H. The surface had already been through (*Si)(*SiF)₂SiF + F₂(g) → (*Si)(*SiF)SiF₂ + *SiF₂. Then came (*Si)(*SiF)SiF₂ + F₂(g) → (*Si)SiF₃ + *SiF₂. Each earlier step gave the lowest such product that a search found, whatever its barrier.", "molecules": ["HF, hydrogen fluoride"], "series": [{"series": "A molecule breaks one of a surface atom's bonds (the proton's relay: none; the surface: Si(110), with one F on each top Si atom; the site: 1; the bond: to *Si (a back bond); the atom's end groups: F₃; the atom's bonds to the solid: 1; the earlier steps: 2 × F₂)", "what_changes": "the etchant", "here": "HF"}, {"series": "A molecule breaks one of a surface atom's bonds (the etchant: HF; the proton's relay: none; the atom's end groups: F₃; the atom's bonds to the solid: 1; the earlier steps: 2 × F₂; the kind of bond: one to the solid)", "what_changes": "the surface and its site", "here": "Si(110), with one F on each top Si atom; site 1; (*Si)SiF₃; bond to *Si (a back bond)"}, {"series": "A molecule breaks one of a surface atom's bonds (the etchant: HF; the proton's relay: none; the surface: Si(110), with one F on each top Si atom; the site: 1; the atom's end groups at first: F; the kind of bond: one to the solid; the earlier steps' gas: F₂)", "what_changes": "the number of earlier steps on that atom, and where an atom has unlike bonds the one that breaks", "here": "2, (*Si)SiF₃, bond to *Si (a back bond)"}], "method": {"slab": "The slab was cut from the bulk crystal, with 5 atomic layers and an H-capped back. The lowest layer and its H are held. For this record DFT relaxed all but the 24 held atoms of the slab's 88 (Si₆₀H₁₂F₁₆), in a periodic cell of 11.53 by 10.87 Å at 90° (1.25 nm²) that is 27.5 Å high. The cell's sides and the held atoms' places were set beforehand, with our DFT code, another plane-wave PAW code.", "dft": "Plane-wave PAW DFT in VASP 6.6.1, with a cutoff of 500 eV, a 2×2 mesh of k-points shifted from Γ by 0.5 and 0.5 of a step, Gaussian smearing of 0.01 eV and a dipole correction. Each gas is one molecule in a box, at the same cutoff. The PAW datasets are VASP's F_GW_new, H_GW and Si, whose projectors are applied in real space on slabs. Structures were converged on r²SCAN+rVV10's own forces, to 0.03 eV/Å unless a doubt says otherwise, by our optimiser, in which a learned potential only chooses the next point. Each energy is then a single point from a fresh start, with its total moment held at a whole number. Where a closed shell on a slab had orbitals that polarise easily, or a narrow gap, a start with opposed moments was tried too, and a triplet if that won, if the gap was narrow or, in r²SCAN+rVV10, if one atom had filled and empty levels close together. A molecule with a small gap was tried at other total moments. Other methods began from r²SCAN+rVV10's moments, and on a slab kept an open shell's total. The lowest state is given, and that search can miss a lower one. The values in HSE06-D3(BJ), rev-vdW-DF2 and RPBE are such single points on r²SCAN+rVV10's structures, and not those methods' own minima or saddles. RPBE has no dispersion term, so can put a state that dispersion binds, as it does a large adsorbed molecule, far too high. Short launches in RPBE start each run, seed its spins, and print the charges of r²SCAN+rVV10's orbitals, which they then hold still. Their energies and forces, of which VASP can warn, aren't used. HSE06's exact exchange is on VASP's coarser grid (PRECFOCK = Fast), which by an estimate puts about 1% of such cases off by 0.02 to 0.05 eV, or over 10% of a small value.", "search": "Paths were searched with the potential PET-MAD (PET-MAD-S 1.6, learned from r²SCAN without spin), with D3(BJ) added. From 1 choice of reacting atoms it relaxed 112 poses with the bonds half made, tried to climb from 16 of them to saddles, and drove the bonds from 10 other starts, and found 16 paths, repeats included. 2 of the lowest paths were then tried in DFT. The record gives one that runs downhill from the gas if there is one, and otherwise the lowest, preferring those without side reactions. Each saddle has a negative curvature in DFT, and was followed down on both sides. A lower path, or another reaction altogether, may exist. Any barrier between the gas and the path's start wasn't searched for in DFT. Beside those counts, a second search from 40 new starts, with another learned potential, offered DFT one further path. The lowest product was also sought by a second search, from new starts.", "clusters": "A value “on a cluster” is the slab's in HSE06-D3(BJ), plus the named method's less HSE06-D3(BJ)'s on H13F5Si6, which is cut from each structure around the reacting atoms, with H on its 12 cut bonds. A gas is its own cluster. Those runs are PySCF's, all-electron and scalar-relativistic (X2C), with density fitting and no counterpoise correction. The functionals are in x2c-TZVPPall with added diffuse functions, and the VV10 and rVV10 terms are evaluated on densities that were converged without them. CCSD(T) is on restricted Hartree–Fock orbitals in x2c-TZVPPall, with a frozen core, and without the empty natural orbitals that MP2 and HSE06 hardly fill. MP2 adds those orbitals and the step to x2c-QZVPPall with diffuse functions, without extrapolating. Whatever the cluster leaves out, such as most of a molecule's binding by dispersion, stays the hybrid's. As a test of the cut, the change from r²SCAN+rVV10 to HSE06-D3(BJ) in the barrier differs by 0.10 eV between cluster and slab, or 5% of that value. In six steps of deposition, ωB97M-V's values on a cluster lay a mean 0.07 eV (6%) from its values on the whole slab in our DFT code, mostly binding more, and 0.19 eV (25%) for one adsorption.", "zero_point_terms": "They are harmonic, from the vibrations of 10 atoms at and around the reacting bonds, with all the others held. DFT's are from central differences of 0.03 Å, which soften the turning of an X–H, so that a free H₂'s or HF's reads up to about 200i cm⁻¹. "}, "known_errors": ["Where 17 saddles from the same search were set against experiments, mostly for small molecules on silicon and metals, r²SCAN+rVV10's energy from the gas was off by 0.38 eV on average (70% of their mean size), and too low in 16. Against seven measured activation energies of eliminations from silanes, halodisilanes and germanes in the gas, r²SCAN+rVV10 with zero-point terms was off by 0.18 eV on average (8%), and missed our mark on the changes between like reactions (0.28 eV off, or about 100% of their mean size). On those molecules ωB97M-V (7%) and CCSD(T) (5%) met our marks. The highest step of one atom's removal didn't predict the measured activation energies of eight whole etches of Si and SiO₂, and missed our mark. Three of those, all by halogens or their atoms, had a stage for which no path to a stable product was found, and the other five were off by 0.8 eV on average (about 80%). These checks, and any counts of repeated searches, are from calculations in our DFT code, another code. The quickest 26 of 28 steps that were searched afresh in both codes had the same sort of outcome, though in one a search found only a part of the path. Their r²SCAN+rVV10 barriers and other energies differed by a mean 0.018 eV (under 2%), and by at most 0.05 eV but for two reaction energies (0.13 and 0.28 eV), whose searches probably found different products. The other 2 weren't compared.", "In a random 44 steps with a whole barrier, a harder search from another seed moved that by a mean 0.04 eV (3%), and lowered no highest saddle by over 0.05 eV, but in two it found only a barrier 0.3 or 0.5 eV (5 or 48%) higher. Of eight with a partial or stray path, it lowered one by 1.05 eV (75% of those barriers' mean). Of 11 with no barrier, it gave a saddle in one. ", "Energies are electronic ones, extrapolated to no smearing, with no zero-point, thermal or entropy terms and no spin–orbit coupling. They hold for this slab and coverage, and the slab's size wasn't varied for this case.", "A surface that earlier steps prepared may not be in its lowest form. ", "The earlier steps leave the group in a pit, where its neighbours' new atoms can press on it, and its leaving relieves that strain. "], "doubts": ["Some of these results are doubtful; see the notes after them."], "reacting_bonds": {"mechanism_searched": "The reacting Si atom gains F, and the Si atom from which it parts gains H.", "site_and_mechanism": "directly", "bonds_to_form": ["Si49–F89", "Si46–H90"], "bonds_to_break": ["F89–H90", "Si49–Si46"]}, "outcome": "One saddle was found on the path.", "values": [{"quantity": "barrier", "definition": "The energy of the saddle less that of the adsorbed complex. The path itself starts 0.70 eV above the latter, and no barrier between those two was calculated.", "eV": {"r²SCAN+rVV10": 1.79, "CCSD(T) on a cluster": 2.07, "HSE06-D3(BJ)": 1.91, "rev-vdW-DF2": 1.79, "RPBE": 2.04, "ωB97M-V on a cluster": 1.92}, "agreement": "The slab's 3 methods with dispersion span 0.12 eV, or 7% of r²SCAN+rVV10's value.", "zero_point_term_to_add_eV": {"r²SCAN+rVV10": -0.08}}, {"quantity": "saddle's energy from the gas", "definition": "The energy of the saddle less that of the reactants apart. It's negative where the saddle lies below the gas's level.", "eV": {"r²SCAN+rVV10": 1.5, "CCSD(T) on a cluster": 1.89, "HSE06-D3(BJ)": 1.73, "rev-vdW-DF2": 1.58, "RPBE": 2.09, "ωB97M-V on a cluster": 1.74}, "agreement": "The slab's 3 methods with dispersion agree on the sign, and span 0.23 eV, or 15% of r²SCAN+rVV10's value. RPBE, without dispersion, has the same sign as r²SCAN+rVV10.", "zero_point_term_to_add_eV": {"r²SCAN+rVV10": -0.03}}, {"quantity": "reverse barrier", "definition": "The energy of the saddle less that of the path's end.", "eV": {"r²SCAN+rVV10": 4.2, "CCSD(T) on a cluster": 4.77, "HSE06-D3(BJ)": 4.36, "rev-vdW-DF2": 4.16, "RPBE": 5.24, "ωB97M-V on a cluster": 4.49}, "agreement": "The slab's 3 methods with dispersion span 0.20 eV, or 5% of r²SCAN+rVV10's value.", "zero_point_term_to_add_eV": {"r²SCAN+rVV10": -0.06}}, {"quantity": "largest rise", "definition": "Each method's own largest rise from one state to a later one, between the reactants and the products, among the states that it calculated. In r²SCAN+rVV10 it's from the adsorbed complex to the saddle.", "eV": {"r²SCAN+rVV10": 1.79, "CCSD(T) on a cluster": 2.07, "HSE06-D3(BJ)": 1.91, "rev-vdW-DF2": 1.79, "RPBE": 2.09, "ωB97M-V on a cluster": 1.92}, "agreement": "The slab's 3 methods with dispersion span 0.12 eV, or 7% of r²SCAN+rVV10's value.", "zero_point_term_to_add_eV": {"r²SCAN+rVV10": -0.08}}, {"quantity": "adsorption energy", "definition": "The energy of the adsorbed complex less that of the reactants apart. It's negative where the gas binds, before it reacts. Only places near the reacting sites were searched.", "eV": {"r²SCAN+rVV10": -0.29, "CCSD(T) on a cluster": -0.17, "HSE06-D3(BJ)": -0.18, "rev-vdW-DF2": -0.21, "RPBE": 0.05, "ωB97M-V on a cluster": -0.18}, "agreement": "The slab's 3 methods with dispersion agree on the sign, and span 0.11 eV, or 38% of r²SCAN+rVV10's value. RPBE, without dispersion, has the opposite sign to r²SCAN+rVV10.", "zero_point_term_to_add_eV": {"r²SCAN+rVV10": 0.05}}, {"quantity": "reaction energy", "definition": "The energy of the products apart less that of the reactants apart. It's negative where the step releases energy. The surface after was relaxed from this path's end, and may not be in its lowest form.", "eV": {"r²SCAN+rVV10": -2.47, "CCSD(T) on a cluster": -2.7, "HSE06-D3(BJ)": -2.44, "rev-vdW-DF2": -2.47, "RPBE": -3.64, "ωB97M-V on a cluster": -2.57}, "agreement": "The slab's 3 methods with dispersion agree on the sign, and span 0.03 eV, or 1% of r²SCAN+rVV10's value. RPBE, without dispersion, has the same sign as r²SCAN+rVV10.", "zero_point_term_to_add_eV": {"r²SCAN+rVV10": 0.01}}, {"quantity": "reaction energy before anything leaves", "definition": "The energy of the path's end less that of the reactants apart.", "eV": {"r²SCAN+rVV10": -2.71, "CCSD(T) on a cluster": -2.88, "HSE06-D3(BJ)": -2.63, "rev-vdW-DF2": -2.58, "RPBE": -3.15, "ωB97M-V on a cluster": -2.74}, "agreement": "The slab's 3 methods with dispersion agree on the sign, and span 0.13 eV, or 5% of r²SCAN+rVV10's value. RPBE, without dispersion, has the same sign as r²SCAN+rVV10.", "zero_point_term_to_add_eV": {"r²SCAN+rVV10": 0.03}}, {"quantity": "desorption energy of what leaves", "definition": "The energy of the products apart less that of the path's end. It includes the surface's relaxation afterwards, and no barrier to it was searched for.", "eV": {"r²SCAN+rVV10": 0.24, "CCSD(T) on a cluster": 0.18, "HSE06-D3(BJ)": 0.19, "rev-vdW-DF2": 0.11, "RPBE": -0.49, "ωB97M-V on a cluster": 0.17}, "agreement": "The slab's 3 methods with dispersion agree on the sign, and span 0.13 eV, or 54% of r²SCAN+rVV10's value. RPBE, without dispersion, has the opposite sign to r²SCAN+rVV10.", "zero_point_term_to_add_eV": {"r²SCAN+rVV10": -0.02}}], "rate_constants": {"about": "log₁₀ of rates in s⁻¹ over one saddle at one site, by harmonic transition-state theory. Each takes its method's energies, and r²SCAN+rVV10's quantum vibrations of the atoms that the zero-point terms cover, with those under 50 cm⁻¹ raised to that. The spread is that of the methods with dispersion. It isn't the whole error, since tunnelling, other paths, anharmonic motion and the other atoms' entropy are left out. None is given where a barrier is too low for the theory, or from a molecule that the method binds by under 3kT. They haven't been checked against measurements, and aren't rates of growth or etching.", "tables": [{"of": "From the gas over the saddle. It's for a free site and an ideal gas at 1 Torr, and holds while adsorbed molecules mostly desorb again. None is given where they would mostly fill the site.", "rates": [{"celsius": 25, "log10_per_second": {"r²SCAN+rVV10": -22.1, "CCSD(T) on a cluster": -28.7, "HSE06-D3(BJ)": -26.0, "rev-vdW-DF2": -23.5, "RPBE": -32.1, "ωB97M-V on a cluster": -26.2}, "spread_in_decades": 6.6}, {"celsius": 250, "log10_per_second": {"r²SCAN+rVV10": -11.6, "CCSD(T) on a cluster": -15.4, "HSE06-D3(BJ)": -13.8, "rev-vdW-DF2": -12.4, "RPBE": -17.3, "ωB97M-V on a cluster": -13.9}, "spread_in_decades": 3.8}, {"celsius": 600, "log10_per_second": {"r²SCAN+rVV10": -5.9, "CCSD(T) on a cluster": -8.2, "HSE06-D3(BJ)": -7.2, "rev-vdW-DF2": -6.4, "RPBE": -9.3, "ωB97M-V on a cluster": -7.3}, "spread_in_decades": 2.3}]}, {"of": "From the adsorbed complex over the saddle. The molecule can desorb instead, so this doesn't rank gases by how readily they react.", "rates": [{"celsius": 25, "log10_per_second": {"r²SCAN+rVV10": -17.2, "CCSD(T) on a cluster": -21.9, "HSE06-D3(BJ)": -19.3, "rev-vdW-DF2": -17.3, "RPBE": null, "ωB97M-V on a cluster": -19.4}, "spread_in_decades": 4.7}, {"celsius": 250, "log10_per_second": {"r²SCAN+rVV10": -5.0, "CCSD(T) on a cluster": null, "HSE06-D3(BJ)": null, "rev-vdW-DF2": -5.0, "RPBE": null, "ωB97M-V on a cluster": null}}, {"celsius": 600, "log10_per_second": {"r²SCAN+rVV10": 1.5, "CCSD(T) on a cluster": null, "HSE06-D3(BJ)": null, "rev-vdW-DF2": null, "RPBE": null, "ωB97M-V on a cluster": null}}]}, {"of": "Backwards from the path's end over the saddle. The molecule can desorb instead, so this doesn't rank gases by how readily they react.", "rates": [{"celsius": 25, "log10_per_second": {"r²SCAN+rVV10": -59.0, "CCSD(T) on a cluster": -68.6, "HSE06-D3(BJ)": -61.6, "rev-vdW-DF2": -58.2, "RPBE": null, "ωB97M-V on a cluster": -63.7}, "spread_in_decades": 10.4}, {"celsius": 250, "log10_per_second": {"r²SCAN+rVV10": -28.8, "CCSD(T) on a cluster": -34.3, "HSE06-D3(BJ)": -30.4, "rev-vdW-DF2": null, "RPBE": null, "ωB97M-V on a cluster": -31.6}}]}]}, "notes": ["A separate search over sites and conformers found no product of this equation alone that lies more than 0.05 eV below this path's."], "states": {"about": "All of these are r²SCAN+rVV10's, unless a key names another method. An atom's number is its place in the cell, and a bonded neighbour is any atom within about 1.3 times the sum of the covalent radii, which at a saddle can be a mere contact. Energies count from the surface before the step, with any arriving gas far away. An imaginary wavenumber is from DFT's curvature along a direction that the optimiser's model gave, so its size is roughly a lower limit. Stiff vibrations are the harmonic ones above 1300 cm⁻¹, of the atoms around the reacting bonds alone. A slab's gap and edges are those of the whole thin slab at its k-points, surface states and underside included, so they aren't the material's own. Those points omit Γ, so they can overstate even the slab's gap, and serve only to compare states. Where a molecule has no bound empty level, its LUMO is a state of its box. The dipole is the whole cell's, and is positive where its positive end is on top. Bader's charges are left out where their basins were doubtful, and on a slab with covalent bonds between like atoms, where their signs can mislead. Hirshfeld's are on another scale, and are usually several times smaller. ", "in_order": [{"state": "the surface before the step", "is": "a minimum", "lengths_Å": {"Si49–Si46": 2.35}, "bonded_neighbours_Å": {"Si46": "Si39 2.34, Si37 2.35, Si49 2.35, Si28 2.41", "Si49": "F87 1.58, F85 1.58, F73 1.59, Si46 2.35"}, "hirshfeld_charges_e": {"Si46": 0.0, "Si49": 0.46}, "gap_eV": {"r²SCAN+rVV10": 2.02, "HSE06-D3(BJ)": 2.46}, "band_edges_from_the_vacuum_eV": {"r²SCAN+rVV10": {"highest_filled": -7.05, "lowest_empty": -5.03}, "HSE06-D3(BJ)": {"highest_filled": -7.44, "lowest_empty": -4.97}}, "dipole_e_Å": -1.25}, {"state": "the arriving gas", "is": "a molecule of HF", "lengths_Å": {"F89–H90": 0.92}, "stiff_vibrations_per_cm": [4055], "bonded_neighbours_Å": {"F89": "H90 0.92", "H90": "F89 0.92"}, "hirshfeld_charges_e": {"F89": -0.22, "H90": 0.22}, "homo_lumo_gap_eV": {"r²SCAN+rVV10": 9.72, "HSE06-D3(BJ)": 10.73}}, {"state": "the adsorbed complex", "is": "a minimum off the path, the lowest that was found with the gas whole, which may lie at another site", "energy_eV": -0.29, "lengths_Å": {"F89–H90": 0.93, "F89–Si56": 2.86, "H90–F77": 2.02}, "stiff_vibrations_per_cm": [3941], "bonded_neighbours_Å": {"Si56": "F80 1.58, F88 1.59, Si53 2.37, Si38 2.38", "F77": "Si53 1.61", "F89": "H90 0.93", "H90": "F89 0.93"}, "hirshfeld_charges_e": {"Si56": 0.32, "F77": -0.16, "F89": -0.17, "H90": 0.2}, "gap_eV": {"r²SCAN+rVV10": 2.02, "HSE06-D3(BJ)": 2.46}, "dipole_e_Å": -1.15}, {"state": "the path's start", "is": "a minimum", "energy_eV": 0.41, "lengths_Å": {"Si49–F89": 2.14, "Si46–H90": 3.7, "F89–H90": 0.98, "Si49–Si46": 2.42}}, {"state": "the saddle", "is": "a saddle", "energy_eV": 1.5, "lengths_Å": {"Si49–F89": 1.9, "Si46–H90": 1.95, "F89–H90": 1.06, "Si49–Si46": 2.64}, "angles_deg": {"H90–F89–Si49": 78, "Si46–Si49–F89": 79, "F89–H90–Si46": 155, "Si49–Si46–H90": 48}, "imaginary_wavenumber_per_cm": 523, "stiff_vibrations_per_cm": [1898], "bonded_neighbours_Å": {"Si46": "Si39 2.35, Si37 2.36, Si28 2.41, Si49 2.64", "Si49": "F87 1.57, F73 1.59, F85 1.61, F89 1.90, F86 2.15, Si46 2.64", "F89": "H90 1.06, Si49 1.90", "H90": "F89 1.06"}, "hirshfeld_charges_e": {"Si46": -0.03, "Si49": 0.48, "F89": -0.05, "H90": 0.08}, "gap_eV": {"r²SCAN+rVV10": 1.99, "HSE06-D3(BJ)": 2.44}, "dipole_e_Å": -1.34}, {"state": "the path's end", "is": "a minimum", "energy_eV": -2.71, "lengths_Å": {"Si49–F89": 1.56, "Si46–H90": 1.48, "F89–H90": 4.42, "Si49–Si46": 4.91}, "stiff_vibrations_per_cm": [2273], "bonded_neighbours_Å": {"Si46": "H90 1.48, Si37 2.34, Si28 2.34, Si39 2.35", "Si49": "F89 1.56, F73 1.56, F87 1.56, F85 1.57", "F89": "Si49 1.56", "H90": "Si46 1.48"}, "hirshfeld_charges_e": {"Si46": 0.05, "Si49": 0.65, "F89": -0.17, "H90": -0.07}, "gap_eV": {"r²SCAN+rVV10": 2.02, "HSE06-D3(BJ)": 2.47}, "dipole_e_Å": -1.24}, {"state": "the surface after the step", "is": "a minimum", "lengths_Å": {"Si46–H90": 1.48}, "stiff_vibrations_per_cm": [2234], "bonded_neighbours_Å": {"Si46": "H90 1.48, Si37 2.33, Si28 2.34, Si39 2.36", "H90": "Si46 1.48"}, "hirshfeld_charges_e": {"Si46": 0.05, "H90": -0.07}, "gap_eV": {"r²SCAN+rVV10": 2.01, "HSE06-D3(BJ)": 2.46}, "band_edges_from_the_vacuum_eV": {"r²SCAN+rVV10": {"highest_filled": -7.02, "lowest_empty": -5.0}, "HSE06-D3(BJ)": {"highest_filled": -7.38, "lowest_empty": -4.92}}, "dipole_e_Å": -1.2}, {"state": "the leaving gas", "is": "a molecule of SiF₄", "lengths_Å": {"Si49–F89": 1.56}, "bonded_neighbours_Å": {"Si49": "F87 1.56, F85 1.56, F73 1.56, F89 1.56", "F89": "Si49 1.56"}, "hirshfeld_charges_e": {"Si49": 0.7, "F89": -0.17}, "homo_lumo_gap_eV": {"r²SCAN+rVV10": 10.5, "HSE06-D3(BJ)": 11.51}}]}, "structures": {"about": "Positions in Å of the reacting groups and the atoms that hold them, with the vacuum along +z. The minima and saddles are r²SCAN+rVV10's. The slab is periodic in its plane, so two bonded atoms may be printed a cell apart.", "the path's start": "Si28 5.76 4.03 11.22; Si37 3.79 1.27 13.00; Si39 7.68 1.25 13.03; Si46 5.72 2.57 13.17; Si49 6.10 2.85 15.55; F73 5.80 1.38 16.11; F85 7.72 2.74 15.43; F86 6.48 4.97 14.56; F87 6.10 3.79 16.81; F89 4.00 2.99 15.93; H90 3.68 2.11 16.23", "the saddle": "Si28 5.77 4.03 11.18; Si37 3.80 1.26 12.97; Si39 7.72 1.23 13.04; Si46 5.77 2.55 13.09; Si49 6.15 2.93 15.67; F73 5.81 1.43 16.08; F85 7.74 2.78 15.49; F86 6.48 4.86 14.79; F87 6.13 3.75 17.02; F89 4.28 3.23 15.54; H90 4.54 3.02 14.53", "the path's end": "Si28 5.76 4.07 11.02; Si37 3.82 1.31 12.95; Si39 7.66 1.33 12.98; Si46 5.72 2.67 12.90; Si49 5.54 2.64 17.80; F73 5.78 1.19 18.34; F85 5.69 2.64 16.24; F86 6.58 5.00 15.34; F87 6.61 3.60 18.40; F89 4.12 3.12 18.20; H90 5.63 3.57 14.07"}, "notes_on_the_results": {"doubts": ["The path's start lies 0.70 eV above the adsorbed complex. No path up to it was converged, so a higher saddle may lie there.", "Another proposed path, which might be lower, came to nothing in DFT. It reacted in another way first."]}, "run_times": ["search for the lowest product with the learned potential PET-MAD and D3(BJ), 3 runs (86 to 90 atoms): 136 to 288 s each on 16 vCPUs (AMD EPYC, Intel Xeon).", "relaxations with the learned potential PET-MAD and D3(BJ) (88 atoms): 258 s on 8 vCPUs (AMD EPYC).", "search for the step's paths with the learned potential PET-MAD and D3(BJ) (90 atoms): 3,076 s on 16 vCPUs (AMD EPYC).", "starts for a second search with the learned potential PET-MAD and D3(BJ) (90 atoms): 409 s on 8 vCPUs (AMD EPYC).", "searches for saddles and their ends with a learned potential, and not DFT (90 atoms): 97 s on one shared H100.", "single points on a second search's paths with the learned potential PET-MAD and D3(BJ) (90 atoms): 42 s on 4 vCPUs (Intel Xeon).", "first guesses at the step's saddles with the learned potential PET-MAD and D3(BJ) (90 atoms): 229 s on 16 vCPUs (Intel Xeon).", "relaxations with a learned potential, and not DFT (85 atoms): 19 s on one shared H100.", "checks of the proposed structures with the learned potential PET-MAD and D3(BJ) (90 atoms): 40 s on 8 vCPUs (AMD EPYC).", "single points of a molecule or a capped cluster in HSE06-D3(BJ), ωB97M-V, r²SCAN+rVV10, in a triple-zeta basis, in PySCF, 4 runs (2 to 22 atoms): 10 to 233 s each on 8 vCPUs (AMD EPYC, Intel Xeon).", "CCSD(T) of a molecule or a capped cluster in a triple-zeta basis, with MP2 in a quadruple-zeta one, in PySCF (22 atoms): 1,659 s on 16 vCPUs (Intel Xeon).", "CCSD(T) of a molecule or a capped cluster in a triple-zeta basis, with MP2 in a quadruple-zeta one, in PySCF, 3 runs (2 to 19 atoms): 10 to 273 s each on 8 vCPUs (AMD EPYC, Intel Xeon).", "single points of a molecule or a capped cluster in HSE06-D3(BJ), ωB97M-V, r²SCAN+rVV10, in a triple-zeta basis, in PySCF, 3 runs (24 atoms): 179 to 224 s each on 16 vCPUs (AMD EPYC, Intel Xeon).", "CCSD(T) of a molecule or a capped cluster in a triple-zeta basis, with MP2 in a quadruple-zeta one, in PySCF, in which at least one calculation stopped for want of memory, 3 runs (24 atoms): 78 to 104 s each on 16 vCPUs (Intel Xeon).", "CCSD(T) of a molecule or a capped cluster in a triple-zeta basis, with MP2 in a quadruple-zeta one, in PySCF, 3 runs (24 atoms): 1,944 to 2,159 s each on 32 vCPUs (AMD EPYC, Intel Xeon)."]}